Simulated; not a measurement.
{"formula": "BaSi2O5", "space_group": "C2/c", "property": "lattice thermal conductivity", "of": {"temperature_K": 600}, "method": {"name": "the phonons' Boltzmann equation with three-phonon, four-phonon and isotope scattering, and wave-like tunnelling between branches, on forces from r²SCAN", "program": "The DFT code, phono3py 4.13 and FourPhonon 1.3, with our own scripts for the force constants", "known_error": "In our tests near 300 K, some in PBEsol, crystals that were too anharmonic for this method or had imaginary modes came out at 0.3 to 4 times the measured value."}, "notes": ["An element's sites are numbered in the order in which the structure lists them.", "Wavevectors q are in the reciprocal axes of the conventional cell.", "The remaining notes are on the crystal's structure and ground state.", "The gap in r²SCAN is typically 20 to 30% too narrow, by our tests."], "caution": "Some of these results are doubtful; see the notes after them.", "structure": {"cell": {"a": 23.231, "b": 4.657, "c": 13.655, "beta": 97.53}, "sites": [["Ba", "4a", 0, 0, 0], ["Ba", "8f", 0.1638, 0.4523, 0.4362], ["Si", "8f", 0.0664, 0.1069, 0.7711], ["Si", "8f", 0.1022, 0.4116, 0.1504], ["Si", "8f", 0.237, 0.3758, 0.1795], ["O", "4e", 0, 0.77, 0.25], ["O", "8f", 0.0705, 0.4665, 0.5498], ["O", "8f", 0.0693, 0.1217, 0.1807], ["O", "8f", 0.0864, 0.0064, 0.3789], ["O", "8f", 0.1077, 0.3792, 0.7476], ["O", "8f", 0.1687, 0.322, 0.1355], ["O", "8f", 0.2297, 0.0072, 0.9061], ["O", "8f", 0.2369, 0.4354, 0.7806]], "relaxed_in": "r²SCAN", "starting_structure": "a measured one from the Crystallography Open Database"}, "values": {"conductivity_W_per_m_K": null}, "ground_state": {"method": "r²SCAN", "program": "dft", "energy_above_hull_meV_per_atom": 0, "magnetic_order": "none"}, "notes_on_the_results": {"notes": ["The conductivity isn't settled, since at 600 K the calculated widths of its phonons are on average 11.9% of their frequencies, and we trust this perturbation theory only up to 8%. Without four-phonon scattering, whose calculated rates are unsure once they are so high, the mean width would be 6.0%. The fitted force constants give no imaginary phonon.", "The solution itself came to 1.09 W/(m K), as a mean over directions. That and the figures below may be far off, and count as no values. In our tests, crystals that were too anharmonic mostly came out at 0.4 to 0.9 times their measured conductivities, but CuI at 4 times. The force constants were fitted to the forces in 70 randomly displaced supercells, with Born charges found by perturbation theory with r²SCAN.", "By direction, the solution came to 1.33 W/(m K) along a, 1.27 along b and 0.68 along c.", "The heat capacity is 2.35 MJ/(m³ K). In displacements as large as classical thermal motion's, the cubic forces are 19% of the harmonic ones. The strongest bonds set that figure, which says little of a loosely held atom. Over all the modes, most of which carry little heat, the phonons' widths are on average 11.9% of their frequencies, and would be 6.0% without four-phonon scattering. Four-phonon collisions make 31% of the scattering of those that carry the heat.", "Half of the heat is carried by phonons below 347 cm⁻¹, and nine tenths below 703, in a spectrum that reaches 1181 and whose widest gap runs from 801 to 966. Half is carried by free paths of over 0.60 nm, in modes that hold 7.9% of the heat capacity. Half is carried by phonons that are faster than 1.9 km/s, and half by those that live longer than 0.32 ps. These medians follow whichever modes still carry the heat, so more scattering can raise them.", "By frequency, in steps of 100 cm⁻¹ from zero, the shares of the heat are 28, 10, 10, 10, 13, 10, 10 and 6%, with 5% above 800. By branch, counted from the lowest at each wavevector, the first 6 carry 6, 8, 5, 1, 1 and 1%, and the other 138 together 78%.", "These are the 8 modes with the largest shares of the heat on this mesh of 90 wavevectors, each with its number of equivalent wavevectors, its frequency, speed and lifetime, and their joint share: branch 3 at q = (1/3, 0, 0), ×2, 28 cm⁻¹, 5.5 km/s, 5.3 ps, 4.4%; branch 1 at q = (0, 0, 1/3), ×2, 24 cm⁻¹, 2.6 km/s, 5.0 ps, 2.1%; branch 2 at q = (1/3, 0, 0), ×2, 15 cm⁻¹, 2.9 km/s, 9.5 ps, 2.1%; branch 2 at q = (0, 0, 1/3), ×2, 25 cm⁻¹, 2.8 km/s, 3.7 ps, 1.8%; branch 1 at q = (1/3, 0, 0), ×2, 15 cm⁻¹, 2.9 km/s, 7.8 ps, 1.8%; branch 2 at q = (1/3, 0, −1/3), ×2, 26 cm⁻¹, 2.8 km/s, 3.3 ps, 1.4%; branch 2 at q = (0, 1/5, 0), ×2, 42 cm⁻¹, 2.5 km/s, 1.7 ps, 1.2%; branch 1 at q = (0, 1/5, 0), ×2, 40 cm⁻¹, 2.2 km/s, 1.4 ps, 0.7%. The modes nearest Γ also stand for the longer waves that the mesh misses, so their shares, and those of the lowest frequencies, depend on the mesh. The four-phonon rates are sampled at random, so the lifetime and share of a mode that is scattered mostly that way can be far off.", "It would be 20% higher without four-phonon scattering, the same with one isotope of each element, and 1% lower by relaxation times, which treat every collision as resisting the flow. Tunnelling between modes gives 69% of it, or 0.75 W/(m K), which is left out of the shares of the heat above. In grains of 100 nm, whose walls scatter every phonon, it is 1.08 W/(m K), or 99% as much. Of the heat in those grains, tunnelling aside, half is carried below 355 cm⁻¹ and nine tenths below 706, and the lowest three branches carry 19%. With the bulk crystal's tunnelling, the conductivity within such a grain is 1.31 W/(m K) along a, 1.27 along b and 0.67 along c. Tunnelling isn't calculated again for the mean values without four-phonon scattering, with one isotope of each element and in grains, but is held at 0.75 W/(m K).", "By the fitted force constants, the lowest optical mode at Γ is 39 cm⁻¹, moving the atoms mostly along b, with 44% of its kinetic energy on O (20% on O8), 39% on Ba (20% on Ba1 and 19% on Ba2) and 17% on Si; and the lowest mode of the waves that double the cell, at the zone-boundary point q = (1, 0, 0), is 28 cm⁻¹, with 58% of its kinetic energy on O (13% on O7 and 12% on O8), 30% on Ba (25% on Ba2) and 12% on Si. Under 40 cm⁻¹ the fit can be off by tens of cm⁻¹, and can hide a weak instability.", "At 600 K its phonons are strongly damped. Heat then also shifts their frequencies, which is left out, and can change the value by a third or more.", "A separate calculation of its harmonic spectrum, by frozen waves, found no imaginary mode at its own wavevectors."]}, "run_times": {"this_property": ["Drawing of randomly displaced supercells: 8 s on 4 vCPUs (AMD EPYC).", "r²SCAN single point, 74 runs: from 10 s (144 atoms, 1 k-point) to 63 s (240 atoms, 3 k-points) on 16 vCPUs (AMD EPYC), summing to 29 min.", "r²SCAN DFPT permittivity and Born charges with their ground state (48 atoms, 15 k-points, further k-points of its own for the field's response): 22 s on 16 vCPUs (AMD EPYC 9R05).", "phono3py and FourPhonon, phonon Boltzmann transport with three-phonon scattering and randomly sampled four-phonon processes, after a fit of force constants to given forces (48 atoms, 90 three-phonon q-points): 22 min on 16 vCPUs (AMD EPYC).", "Together these used 14 vCPU-hours."]}}